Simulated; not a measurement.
{"material": "amorphous SiO₂/largely crystalline HfO₂ with an oxide layer of 50% Lu and 50% Pa", "family": "dipole layers between amorphous silica and largely crystalline hafnia", "design": {"dopant": "Lu", "codopant": "Pa", "share": 50}, "added_cations_1e14_per_cm2": {"Lu": 3.63, "Pa": 3.63}, "method": "Learned potentials made this structure. NEP89 quenched the two films, and PET-MAD relaxed them, and then, with every mass set to 25 u, melted the middle of the stack at 5000 K, held it at 3200 K for 4.5 ps, cooled it to 1400 K in 9 ps and then to 100 K, and relaxed it. r²SCAN at 500 eV (PAW, Γ point, dipole correction) then relaxed it for up to 12 steps, towards 0.12 eV/Å. Atoms tagged 0 stayed where the potentials put them, and those tagged 2 moved as one body. The undoped stacks' and crystalline oxides' values were calculated beforehand in the DFT code, with the same PAW files. A threshold shift is the vacuum step of a blank, which is the same stack with a layer of HfO₂, less this stack's.", "check_against_measurements": "This method missed its check: for six elements, differences between mean shifts were 0.32 V off, where 0.25 was allowed and predicting no change gives 0.44. That supports a large change's direction, and not its size. The other quantities are unchecked. No measured shift was compared for Lu. No measured shift was compared for Pa.", "limits": "There is no silicon channel, gate metal or fixed charge, and the layer was put at the interface by hand. The potentials have no explicit long-range electrostatics. PET-MAD's energies favour large dipoles more than r²SCAN's do, so it probably exaggerates differences between layers. The slab's free faces can set its gap. The melt's height is fixed by an assumed volume for each oxide, which the added thickness mostly repeats.", "note": "This is one small glass. Its step scatters from glass to glass by 0.6 to 1.2 V, depending on the layer, so only the mean of many is a prediction. A state's shares are as the DFT code divides it among the atoms, and another division would give other shares.", "zero_of_the_shifts": "The blank only adds HfO₂ to HfO₂, which should shift nothing, yet its vacuum step lies 0.26 ± 0.05 V from that of the stack with no layer, for an unknown cause. So the zero of these shifts is unsure by about that much, and those from the blank were mostly more negative than the measured ones.", "threshold_shift_of_all_cells_V": {"mean": 0.011, "standard_error": 0.061, "cells": 128, "mean_from_the_stack_with_no_layer": 0.276}, "r2SCAN": {"vacuum_step_hafnia_less_silica_eV": -1.248, "slab_gap_eV": 3.022, "highest_filled_state_shares": {"O": 0.85, "Si": 0.0, "Hf": 0.02, "Pa": 0.1, "Lu": 0.03}, "lowest_empty_state_shares": {"O": 0.1, "Si": 0.0, "Hf": 0.01, "Pa": 0.89, "Lu": 0.0}, "threshold_shift_V": -0.091, "largest_force_left_eV_per_angstrom": 0.083, "dopants": {"Lu": {"effective_coordination_number": 5.47, "oxygen_bond_angstrom": 2.248, "share_of_its_oxygens_on_Si": 0.41, "share_of_its_oxygens_on_Hf": 0.59}, "Pa": {"effective_coordination_number": 5.44, "oxygen_bond_angstrom": 2.182, "share_of_its_oxygens_on_Si": 0.3, "share_of_its_oxygens_on_Hf": 0.5}}, "Si_O_Si_bridges": 41, "oxygens_on_one_Si": 14, "O_O_bonds": 0}, "structure_from_the_learned_potentials": {"cell_angstrom": [10.5, 10.5, 30.0], "elements": "O Si O O O O Si O O O Si O O O Si O O Si O Si O Si O O O Si O Si Si O Si Si O O O O Si O O O O O Si O O O O O Si Si Si Si O O O O O O O O Si O O Si Si Si O O Si O Si O Hf O O O Hf Hf Hf O O O Hf Hf O O O Hf Hf O O Hf O O O O Hf O O Hf Hf Hf O O O O O O Hf O Hf O O O O O Hf O Hf Hf O Hf O Hf O O O O O O Hf O Hf O O O O O Hf Hf O O O O O O O Pa Pa O O O O Lu Lu O Pa O O O O O O Pa O O Lu Lu", "tags": "101011110110010110111010100010111101110000100001001010100100000101101100222222211122122112121111122112221122211121212121212121212211221212111211111111111111111111111111", "positions_angstrom": [[8.88, 3.134, 10.313], [9.276, 6.598, 9.039], [0.421, 0.373, 13.258], [2.996, 5.014, 5.322], [6.24, 3.123, 10.688], [9.883, 7.935, 12.475], [6.416, 6.43, 16.53], [4.698, 0.939, 10.888], [1.563, 6.036, 7.053], [8.792, 6.354, 10.56], [1.247, 1.074, 12.084], [9.256, 2.443, 7.606], [2.486, 1.594, 9.046], [3.522, 3.679, 11.115], [8.118, 1.306, 7.496], [2.308, 0.133, 11.325], [1.386, 0.038, 15.799], [5.619, 5.34, 8.593], [2.028, 2.323, 12.86], [3.306, 0.537, 10.105], [5.269, 4.504, 12.779], [3.418, 9.474, 7.576], [9.562, 0.618, 18.912], [8.483, 7.932, 8.521], [4.279, 0.78, 19.174], [4.455, 5.193, 6.025], [5.246, 6.572, 5.662], [1.819, 4.564, 6.389], [2.26, 3.806, 12.14], [4.248, 5.209, 7.683], [6.829, 2.29, 14.331], [0.028, 3.151, 10.363], [8.984, 5.462, 12.964], [7.434, 1.017, 11.37], [0.328, 7.123, 8.985], [7.273, 7.365, 12.569], [5.946, 0.62, 11.908], [0.861, 4.143, 11.374], [0.644, 3.569, 8.894], [4.739, 2.2, 7.739], [10.146, 8.079, 6.611], [4.772, 8.794, 7.0], [8.744, 6.818, 12.129], [6.522, 4.073, 8.074], [7.016, 1.912, 6.462], [3.622, 9.763, 9.179], [6.17, 6.789, 8.121], [5.958, 9.55, 12.207], [5.922, 2.996, 6.983], [5.887, 7.631, 6.747], [7.521, 2.202, 10.272], [8.675, 8.676, 7.095], [2.911, 3.475, 15.904], [8.685, 10.321, 7.144], [0.324, 1.664, 10.905], [0.257, 4.085, 6.286], [2.465, 3.141, 6.911], [0.145, 4.006, 14.299], [2.119, 8.528, 7.429], [7.323, 1.287, 8.91], [10.026, 3.853, 7.74], [3.101, 0.407, 6.843], [5.366, 3.873, 5.723], [6.704, 8.666, 13.351], [0.922, 7.451, 7.492], [5.107, 4.154, 11.226], [5.643, 8.596, 14.583], [9.201, 5.213, 8.14], [9.043, 4.39, 14.16], [5.296, 5.377, 10.165], [3.167, 1.871, 7.591], [7.318, 8.254, 6.257], [9.554, 2.304, 23.148], [8.199, 9.308, 24.609], [2.948, 5.804, 24.619], [8.198, 5.804, 24.61], [9.566, 5.803, 23.142], [6.897, 4.052, 24.248], [9.566, 9.305, 23.14], [8.912, 5.787, 20.98], [5.208, 7.231, 17.36], [10.136, 6.995, 14.94], [1.652, 7.554, 24.249], [6.903, 7.555, 24.24], [1.444, 5.771, 20.925], [8.14, 0.568, 22.658], [5.749, 2.306, 24.677], [4.476, 4.538, 14.619], [8.238, 7.612, 20.397], [2.89, 4.047, 22.668], [5.843, 3.217, 15.218], [1.644, 0.556, 24.256], [9.498, 9.643, 16.244], [0.843, 7.882, 17.111], [6.918, 2.064, 20.689], [4.016, 4.02, 18.815], [5.438, 2.506, 19.409], [0.496, 2.304, 24.678], [5.419, 4.052, 22.864], [1.346, 5.886, 14.724], [2.58, 4.094, 20.578], [4.314, 5.805, 23.146], [0.17, 4.052, 22.866], [5.758, 5.81, 24.668], [5.869, 1.46, 13.314], [9.429, 2.331, 20.95], [2.902, 7.556, 22.664], [5.418, 0.558, 22.864], [4.302, 2.306, 23.155], [10.259, 2.408, 16.945], [2.699, 0.686, 20.493], [4.087, 5.823, 21.002], [5.759, 9.303, 24.67], [5.578, 9.936, 16.846], [5.429, 7.556, 22.852], [0.835, 5.298, 16.571], [6.897, 0.557, 24.247], [1.42, 4.022, 18.837], [4.313, 9.306, 23.148], [0.108, 2.412, 19.031], [2.94, 2.307, 24.637], [2.499, 7.334, 20.583], [8.141, 4.045, 22.66], [8.11, 3.94, 20.586], [0.507, 5.808, 24.673], [1.689, 9.218, 20.046], [2.948, 9.307, 24.62], [6.676, 5.244, 17.613], [0.17, 0.559, 22.865], [2.889, 0.568, 22.669], [5.2, 5.844, 19.154], [4.007, 2.4, 21.046], [1.645, 4.052, 24.255], [8.19, 2.306, 24.628], [6.98, 9.866, 19.392], [0.181, 7.555, 22.855], [8.067, 3.147, 13.682], [8.153, 7.557, 22.655], [8.287, 0.547, 20.449], [2.567, 4.85, 17.432], [4.11, 9.206, 20.9], [0.506, 9.302, 24.671], [1.504, 2.322, 20.725], [9.156, 9.306, 21.075], [2.612, 4.849, 13.343], [5.731, 5.95, 15.162], [1.998, 7.89, 14.342], [5.011, 9.265, 18.866], [0.984, 9.694, 17.845], [9.034, 3.81, 18.808], [6.288, 7.351, 19.871], [3.148, 6.492, 18.774], [6.61, 2.062, 17.958], [3.842, 8.148, 15.724], [1.14, 2.207, 15.406], [3.26, 9.094, 17.618], [0.062, 8.967, 14.271], [6.265, 4.392, 20.042], [8.552, 4.84, 15.648], [9.198, 7.644, 18.753], [8.023, 9.382, 14.06], [7.621, 1.388, 15.448], [1.717, 1.038, 18.607], [7.492, 9.808, 16.232], [3.209, 6.018, 15.712], [7.635, 7.493, 16.386], [8.063, 3.181, 16.983], [9.565, 6.515, 17.024]]}, "structure_after_r2SCAN": {"cell_angstrom": [10.5, 10.5, 30.0], "elements": "O Si O O O O Si O O O Si O O O Si O O Si O Si O Si O O O Si O Si Si O Si Si O O O O Si O O O O O Si O O O O O Si Si Si Si O O O O O O O O Si O O Si Si Si O O Si O Si O Hf O O O Hf Hf Hf O O O Hf Hf O O O Hf Hf O O Hf O O O O Hf O O Hf Hf Hf O O O O O O Hf O Hf O O O O O Hf O Hf Hf O Hf O Hf O O O O O O Hf O Hf O O O O O Hf Hf O O O O O O O Pa Pa O O O O Lu Lu O Pa O O O O O O Pa O O Lu Lu", "tags": "101011110110010110111010100010111101110000100001001010100100000101101100222222211122122112121111122112221122211121212121212121212211221212111211111111111111111111111111", "positions_angstrom": [[8.836, 3.107, 10.312], [9.276, 6.598, 9.039], [0.399, 0.313, 13.26], [2.996, 5.014, 5.322], [6.187, 3.075, 10.645], [9.803, 7.788, 12.463], [6.243, 6.092, 16.511], [4.642, 0.898, 10.881], [1.563, 6.036, 7.053], [8.77, 6.276, 10.525], [1.175, 0.984, 12.028], [9.256, 2.443, 7.606], [2.486, 1.594, 9.046], [3.46, 3.656, 11.004], [8.118, 1.306, 7.496], [2.23, 0.041, 11.261], [1.143, -0.391, 15.665], [5.619, 5.34, 8.593], [2.024, 2.22, 12.737], [3.261, 0.516, 10.095], [5.173, 4.327, 12.758], [3.418, 9.474, 7.576], [9.428, 0.11, 18.814], [8.483, 7.932, 8.521], [4.118, 0.239, 19.134], [4.455, 5.193, 6.025], [5.246, 6.572, 5.662], [1.819, 4.564, 6.389], [2.218, 3.714, 12.05], [4.248, 5.209, 7.683], [6.726, 2.067, 14.264], [-0.022, 3.104, 10.336], [8.865, 5.257, 12.886], [7.377, 0.97, 11.362], [0.328, 7.123, 8.985], [7.186, 7.183, 12.486], [5.894, 0.498, 11.847], [0.797, 4.085, 11.358], [0.644, 3.569, 8.894], [4.739, 2.2, 7.739], [10.146, 8.079, 6.611], [4.772, 8.794, 7.0], [8.676, 6.657, 12.104], [6.522, 4.073, 8.074], [7.016, 1.912, 6.462], [3.622, 9.763, 9.179], [6.17, 6.789, 8.121], [5.961, 9.417, 12.078], [5.922, 2.996, 6.983], [5.887, 7.631, 6.747], [7.482, 2.173, 10.284], [8.675, 8.676, 7.095], [2.717, 3.129, 15.755], [8.685, 10.321, 7.144], [0.253, 1.598, 10.856], [0.257, 4.085, 6.286], [2.465, 3.141, 6.911], [0.013, 3.741, 14.192], [2.119, 8.528, 7.429], [7.323, 1.287, 8.91], [10.026, 3.853, 7.74], [3.101, 0.407, 6.843], [5.366, 3.873, 5.723], [6.599, 8.483, 13.25], [0.922, 7.451, 7.492], [5.049, 4.095, 11.18], [5.482, 8.356, 14.405], [9.201, 5.213, 8.14], [8.921, 4.15, 14.058], [5.285, 5.355, 10.165], [3.167, 1.871, 7.591], [7.318, 8.254, 6.257], [9.305, 1.754, 23.062], [7.95, 8.757, 24.522], [2.7, 5.253, 24.532], [7.95, 5.253, 24.523], [9.318, 5.252, 23.055], [6.649, 3.501, 24.161], [9.318, 8.754, 23.053], [8.704, 5.217, 20.916], [5.018, 6.813, 17.372], [10.031, 6.739, 14.814], [1.403, 7.003, 24.162], [6.655, 7.004, 24.153], [1.247, 5.255, 20.827], [7.892, 0.017, 22.572], [5.5, 1.755, 24.59], [4.338, 4.274, 14.567], [8.055, 7.032, 20.333], [2.642, 3.496, 22.581], [5.774, 3.01, 15.182], [1.396, 0.005, 24.169], [9.316, 9.17, 16.236], [0.715, 7.491, 16.993], [6.704, 1.501, 20.544], [3.832, 3.534, 18.694], [5.231, 1.991, 19.279], [0.248, 1.754, 24.591], [5.171, 3.501, 22.777], [1.222, 5.618, 14.687], [2.373, 3.578, 20.49], [4.066, 5.254, 23.059], [-0.078, 3.501, 22.779], [5.51, 5.259, 24.582], [5.727, 1.266, 13.277], [9.21, 1.781, 20.857], [2.654, 7.006, 22.577], [5.17, 0.008, 22.777], [4.054, 1.755, 23.068], [10.1, 2.004, 16.821], [2.491, 0.184, 20.416], [3.878, 5.286, 20.915], [5.511, 8.752, 24.583], [5.395, 9.413, 16.739], [5.181, 7.005, 22.765], [0.652, 4.947, 16.501], [6.649, 0.006, 24.16], [1.238, 3.531, 18.736], [4.065, 8.755, 23.061], [-0.09, 1.951, 18.905], [2.692, 1.756, 24.55], [2.282, 6.835, 20.5], [7.893, 3.494, 22.573], [7.89, 3.379, 20.512], [0.259, 5.257, 24.586], [1.455, 8.742, 19.957], [2.699, 8.756, 24.533], [6.524, 4.838, 17.508], [-0.078, 0.008, 22.778], [2.641, 0.017, 22.582], [5.001, 5.34, 19.109], [3.788, 1.89, 20.945], [1.397, 3.501, 24.168], [7.942, 1.755, 24.541], [6.839, 9.414, 19.1], [-0.067, 7.004, 22.768], [7.943, 2.916, 13.573], [7.905, 7.006, 22.568], [8.104, 0.008, 20.32], [2.363, 4.42, 17.345], [3.864, 8.65, 20.803], [0.258, 8.751, 24.584], [1.282, 1.814, 20.628], [8.9, 8.763, 20.982], [2.537, 4.708, 13.292], [5.537, 5.74, 15.113], [1.897, 7.618, 14.321], [4.841, 8.754, 18.794], [0.789, 9.255, 17.802], [8.816, 3.293, 18.74], [6.096, 6.864, 19.825], [2.968, 6.028, 18.708], [6.403, 1.619, 17.801], [3.765, 7.807, 15.646], [0.932, 1.861, 15.216], [3.066, 8.698, 17.559], [0.015, 8.757, 14.266], [6.067, 3.864, 19.928], [8.421, 4.563, 15.554], [9.082, 7.058, 18.735], [7.891, 9.16, 14.052], [7.5, 1.117, 15.346], [1.554, 0.556, 18.512], [7.32, 9.534, 16.184], [3.06, 5.677, 15.711], [7.415, 7.202, 16.385], [7.813, 2.887, 16.894], [9.397, 6.22, 16.854]]}, "run_times": ["melt and quench of 2 cells with the learned potential PET-MAD, 64 runs (168 atoms): 2,762 to 5,632 s each on 4 vCPUs (AMD EPYC, Intel Xeon).", "r²SCAN relaxation, 128 runs (168 atoms): 359 to 2,607 s each on 16 vCPUs (AMD EPYC, Intel Xeon).", "HSE06 single point, 4 runs (168 atoms): 468 to 1,078 s each on 16 vCPUs (AMD EPYC, Intel Xeon)."]}